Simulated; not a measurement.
{"formula": "CaAg2SiSe4", "space_group": "I222", "property": "dielectric response", "method": {"name": "r²SCAN perturbation theory for the field, and r²SCAN+rVV10 finite displacements for the vibrations, at 0 K", "program": "dft", "known_error": "In our tests against measurements, in r²SCAN, electronic permittivities over 5, in transition metals' compounds, were typically 16% too high (12 crystals), and static ones under 20 in those compounds were 13% off (10, mostly measured at room temperature)."}, "notes": ["In our tests on crystals that have gaps under 1.5 eV and no Pb or Bi, the electronic permittivity was up to 40% off.", "The indices and the reflectance, at normal incidence, hold well below the gap and above the vibrations, and the polarisability is by Clausius and Mossotti's relation. A single permittivity is a mean over directions, and the single index and the reflectance follow from the mean electronic permittivity. The principal indices are listed lowest first, and the birefringence is their spread.", "Tensors have x along a and y in the plane of a and b, and a Born tensor is that of the atom at its site's listed position, with a row for each direction of the field.", "The listed frequencies are harmonic, at Γ and transverse, with each degenerate set given once. Stability away from Γ wasn't calculated.", "The static permittivity is for a cell that keeps its shape, so it leaves out any part from a piezoelectric strain.", "The remaining notes are on the crystal's structure and ground state.", "r²SCAN+rVV10 puts Cu's and Ag's filled d levels too high, so such a compound's gap is typically 0.6 to 1.1 eV too narrow, and can close."], "caution": "Some of these results are doubtful; see the notes after them.", "structure": {"cell": {"a": 7.099, "b": 7.331, "c": 7.322}, "sites": [["Ag", "4g", 0, 0.2983, 0], ["Ca", "2b", 0.5, 0, 0], ["Si", "2c", 0, 0, 0.5], ["Se", "8k", 0.1851, 0.1773, 0.318]], "relaxed_in": "r²SCAN+rVV10", "starting_structure": "a calculated one, made by putting other elements into a structure from the Materials Project or the Crystallography Open Database and relaxing it with the learned potential PET-OMat"}, "values": {"static_permittivity": 15.2, "electronic_permittivity": 7.08, "ionic_permittivity": 8.12, "refractive_index": 2.66, "principal_refractive_indices": [2.47, 2.715, 2.79], "birefringence": 0.32, "reflectance_below_the_gap": 0.206, "electronic_polarisability_Å3_per_formula_unit": 30.5, "static_permittivity_tensor": [[16.2, 0, 0], [0, 11.0, 0], [0, 0, 18.5]], "electronic_permittivity_tensor": [[7.78, 0, 0], [0, 6.1, 0], [0, 0, 7.37]], "born_charges_e": [{"site": "Ag", "mean": 1.18, "tensor": [[1.48, 0, 0.06], [0, 0.56, 0], [0.2, 0, 1.49]]}, {"site": "Ca", "mean": 2.71, "tensor": [[2.36, 0, 0], [0, 3.15, 0], [0, 0, 2.62]]}, {"site": "Si", "mean": 2.62, "tensor": [[2.79, 0, 0], [0, 2.79, 0], [0, 0, 2.3]]}, {"site": "Se", "mean": -1.92, "tensor": [[-2.03, -0.17, 0.61], [0.02, -1.77, 0.22], [0.36, 0.29, -1.98]]}], "infrared_active_frequencies_cm-1": [37, 37, 45, 60, 78, 91, 107, 128, 143, 145, 155, 183, 190, 198, 404, 407, 412], "permittivity_that_each_adds": [0.01, 0.51, 0.02, 1.3, 3.25, 0.0, 1.05, 0.2, 0.0, 0.04, 0.04, 0.87, 0.2, 0.09, 0.21, 0.17, 0.15], "other_optical_frequencies_cm-1": [68, 116, 145, 222], "highest_polar_longitudinal_frequency_cm-1": 425}, "ground_state": {"method": "r²SCAN+rVV10", "program": "dft", "energy_above_hull_meV_per_atom": 42, "magnetic_order": "none"}, "notes_on_the_results": {"notes": ["The least direct gap is only 0.81 eV in r²SCAN+rVV10, whose gaps are usually too narrow, so the electronic permittivity and the figures that grow with it may be too large. In our tests r²SCAN's ε∞ was 7% above measurement in GaAs, but 29% in Cu₂O, whose band edge has d states.", "Of the 8.12 that the ions add to the mean permittivity, 3.25 comes from the vibration at 78 cm⁻¹ (kinetic energy 40% Ca, 33% Se and 21% Ag), 1.30 from that at 60 cm⁻¹ (53% Ag, 24% Ca and 20% Se) and 1.05 from that at 107 cm⁻¹ (47% Se, 40% Ca and 11% Ag). The lowest vibration that adds 0.1 or more is at 37 cm⁻¹ (63% Ag and 30% Se), and adds 0.51. The polar vibrations' mean frequency, weighted by what each adds and taken over inverse squares, is 76 cm⁻¹.", "The lowest optical vibration's kinetic energy is 45% Se, 30% Ag and 24% Ca, and the highest one's 82% Si and 18% Se."]}, "run_times": {"this_property": ["r²SCAN+rVV10 finite-difference Γ-point phonons with their ground state (8 atoms, 108 k-points): 7 s on one H100 GPU.", "r²SCAN DFPT permittivity and Born charges with their ground state (8 atoms, 108 k-points, 500-point k-mesh for the density and further k-points of its own for the field's response): 6.2 min on 4 vCPUs (Intel Xeon Platinum 8259CL).", "Together these used 25 vCPU-minutes and 7 s of an H100."]}}